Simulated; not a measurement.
{"formula": "NaLiCeF6", "space_group": "P-31c", "property": "spin–orbit splittings at the band edges", "method": {"name": "r²SCAN with spin–orbit coupling", "program": "dft", "known_error": "In our tests on 11 semiconductors with no atom heavier than tellurium, r²SCAN's split-off energies were typically 5% under the measured ones (in Carrier and Wei, arXiv:cond-mat/0403409), while its gaps are usually too narrow, and its spin splittings have had only one test against measurement (Sakano et al., arXiv:1205.3005)."}, "notes": ["The bands, and so the gap, were made self-consistent with spin–orbit coupling, with no atom moved.", "The crystal has an inversion, which with time reversal keeps every level twofold, so no band's spins are split.", "Coordinates of k are in the reciprocal axes of the conventional cell.", "The remaining notes are on the crystal's structure and ground state.", "The gap of a halide in r²SCAN is typically 25 to 35% too narrow, by our tests."], "values": {"r²SCAN_gap_without_the_coupling_eV": 3.37, "r²SCAN_gap_with_the_coupling_eV": 3.26, "valence_top_at": "M", "conduction_bottom_at": "near k = (0.08, 0, 0.17)", "valence_spin_splitting_meV": 0, "valence_spin_splitting_coefficient_α_eV_Å": 0, "conduction_spin_splitting_meV": 0, "conduction_spin_splitting_coefficient_α_eV_Å": 0}, "structure": {"cell": {"a": 5.513, "c": 9.482}, "sites": [["Na", "2b", 0, 0, 0], ["Li", "2c", "1/3", "2/3", 0.25], ["Ce", "2d", "2/3", "1/3", 0.25], ["F", "12i", 0.0185, 0.3589, 0.1346]], "relaxed_in": "r²SCAN", "starting_structure": "a calculated one from the Alexandria database"}, "ground_state": {"method": "r²SCAN", "program": "dft", "energy_above_hull_meV_per_atom": 62, "magnetic_order": "none"}, "notes_on_the_results": {"notes": ["Without the coupling, the valence edge at M has three levels within 81 meV. With it, the second pair of levels there lies 77 meV lower than the first, and the third 141 meV lower. The closest fit to one threefold level has a split-off energy of 84 meV. That doesn't count as a value, since without the coupling another level lies only 122 meV beyond them, and may be among those pairs.", "Without the coupling, the conduction edge isn't a threefold level that lies clear of the other bands, so it gets no split-off energy."]}, "run_times": {"this_property": ["r²SCAN+SOC single point with band energies (18 atoms, 48 k-points, with a search for the band edges over many further k-points): 12 s on 16 vCPUs (Intel Xeon)."]}}